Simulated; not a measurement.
{"formula": "HgNbI6", "space_group": "C2/m", "property": "effective masses", "method": {"name": "r²SCAN+rVV10 without spin–orbit coupling or phonons, as the bare bands' conductivity masses, averaged over each edge's carriers at 300 K", "program": "The DFT code and BoltzTraP2 26.3.1", "known_error": "We have no test on magnets, whose masses depend strongly on the functional."}, "notes": ["A carrier's mass is the harmonic mean over directions.", "The distance to the next band is the least at one k-point, among the states within 0.1 eV of the edge.", "Spin–orbit coupling on its heavy atoms can change the masses markedly.", "The moments are held in their order, which a real crystal may have lost at 300 K. Another order, even of nearly the same energy, can halve or double a heavy mass.", "The remaining notes are on the crystal's structure and ground state.", "Without a U, the gap in r²SCAN+rVV10 of a compound with moments on an open d shell can be several times too narrow.", "r²SCAN+rVV10 can choose the wrong magnetic order, or give one to a crystal that really has none."], "values": {"electron_mass_mₑ": 1.6, "electron_masses_by_direction_mₑ": {"at 13° from c": 1.0, "across that direction": 2.3}, "electron_mass_within_layers_mₑ": 1.4, "electron_density_of_states_mass_mₑ": 2.4, "effective_density_of_conduction_states_at_300_K_per_cm3": 9.2e+19, "distance_to_the_next_conduction_band_of_its_spin_eV": 0.09, "hole_mass_mₑ": 0.92, "hole_masses_by_direction_mₑ": {"along [101]": 0.35, "along b": 4.1, "along [10−1]": 6.0}, "hole_mass_within_layers_mₑ": 0.67, "hole_density_of_states_mass_mₑ": 5.0, "effective_density_of_valence_states_at_300_K_per_cm3": 2.8e+20, "distance_to_the_next_valence_band_of_its_spin_eV": 0.03}, "structure": {"cell": {"a": 7.383, "b": 12.142, "c": 7.338, "beta": 111.47}, "sites": [["Hg", "2a", 0, 0, 0], ["Nb", "2d", 0, 0.5, 0.5], ["I", "4i", 0.2731, 0, 0.7221], ["I", "8j", 0.2378, 0.3355, 0.7425]], "relaxed_in": "r²SCAN+rVV10", "starting_structure": "a calculated one from the Alexandria database"}, "ground_state": {"method": "r²SCAN+rVV10", "program": "dft", "energy_above_hull_meV_per_atom": 43, "magnetic_order": "antiferromagnetic"}, "notes_on_the_results": {"notes": ["The magnetic cell is twice as large as the crystal's primitive cell. That folds the bands, so the next band can be the same one, brought from another wavevector."]}, "run_times": {"this_property": ["r²SCAN+rVV10 single point with band energies, 6 runs (16 atoms, 80 k-points, spin-polarised): from 62 s (bands at 1 k-point) to 3.2 min (bands at 320 k-points) on 16 vCPUs (Intel Xeon), summing to 13 min.", "BoltzTraP2, band interpolation and Boltzmann transport (16 atoms, 20 bands, 588 irreducible k-points): 10 s on 4 vCPUs (AMD EPYC).", "Together these used 3.6 vCPU-hours."]}}